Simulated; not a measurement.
{"formula": "ScZrSnC", "space_group": "P6_3mc", "property": "electron–phonon coupling and superconductivity", "method": {"name": "Harmonic phonons and their coupling to the electrons by linear response in r²SCAN, without spin–orbit coupling, and then the isotropic Eliashberg equations, with an assumed μ* of 0.13, the conventional value (arXiv:cond-mat/9604124), which we take at the phonons' root mean square energy", "program": "dft", "known_error": "In our tests on 39 superconductors it gave 0.3 to 5.5 times the measured transition temperature, and typically 1.3 times, on 20 its λ was typically 1.5 times the value inferred from experiment, and a few metals that hardly superconduct, or don't, got transitions of up to 12 K."}, "notes": ["The mesh of phonons stands for a supercell 14 Å wide. The electrons' smearing of 0.4 eV, with which the phonons were calculated, can hide a weak charge-density wave. For the sums over the Fermi surface, the phonons and their coupling were interpolated onto a much denser mesh.", "With an eighth of the points on the mesh for the Fermi surface, λ comes out within 1%. The full mesh's density of states is within 3% of the converged one. The phonons' own mesh wasn't refined. At q = (0, 0, 0.5) and q = (0.5, 0, 0.5) in the reciprocal axes of the cell that is given, where a distortion would double the primitive cell, the phonons are merely interpolated, so an instability there could be missed.", "A transition temperature of zero means that none was found down to 0.1 K.", "The remaining notes are on the crystal's structure and ground state.", "r²SCAN puts grey tin, the reference for Sn, about 0.1 eV per atom too far below white tin, the metal (against the real difference in Mehl et al., arXiv:2010.07168). So a metal's formation energy can be about 0.1 eV too high for each Sn atom, as our fit to measured intermetallics also finds, with a wide scatter. That changes its energy above the hull only where elemental Sn is a competing phase."], "structure": {"cell": {"a": 3.375, "c": 14.7}, "sites": [["Sc", "2b", "1/3", "2/3", 0], ["Zr", "2b", "1/3", "2/3", 0.333], ["Sn", "2b", "1/3", "2/3", 0.6677], ["C", "2a", 0, 0, 0.4158]], "relaxed_in": "r²SCAN", "starting_structure": "a calculated one from the Open Quantum Materials Database"}, "values": {"electron_phonon_coupling_lambda": 0.19, "lambda_by_the_element_that_moves": {"Sc": 0.04, "Zr": 0.05, "Sn": 0.07, "C": 0.04}, "three_lowest_branches_share_of_lambda_percent": 19, "most_strongly_coupled_share_of_the_zone_that_gives_half_of_lambda_percent": 36, "superconducting_temperature_K": 0.0, "superconducting_temperature_at_other_mu_star_K": {"0.10": 0, "0.16": 0}, "superconducting_temperature_anisotropic_K": 0.0, "sommerfeld_coefficient_with_phonon_enhancement_mJ_per_K2_per_mol_of_formula_units": 2.7, "states_of_both_spins_at_fermi_level_per_eV_per_atom": 0.24, "plasma_energy_eV": 3.6, "root_mean_square_fermi_speed_1e6_m_per_s": 0.62, "coupling_weighted_logarithmic_mean_phonon_energy_meV": 24, "coupling_weighted_root_mean_square_phonon_energy_meV": 36, "lambda_times_mean_square_phonon_energy_meV2": 250, "phonon_energy_below_which_half_of_lambda_lies_meV": 25, "highest_phonon_energy_meV": 70}, "ground_state": {"method": "r²SCAN", "program": "dft", "energy_above_hull_meV_per_atom": 7, "magnetic_order": "none"}, "run_times": {"this_property": ["r²SCAN single point, 2 runs (8 atoms): 6 s (98 k-points) and 17 s (900 k-points) on 4 vCPUs (Intel Xeon).", "r²SCAN relaxation (8 atoms, 363 k-points, 3 steps): 12 s on 4 vCPUs (Intel Xeon).", "r²SCAN DFPT electron–phonon coupling with its ground state, Boltzmann resistivity and Eliashberg equations (8 atoms, 128 k-points, 16-point q-mesh, 3,456-point fine k- and q-mesh): 9.3 min on 16 vCPUs (AMD EPYC).", "Together these used 2.5 vCPU-hours."]}}